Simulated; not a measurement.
{"film": "amorphous In₂O₃", "defect": "one added H", "series": "Added H atoms in amorphous In₂O₃, from site to site", "method": "Plane-wave PAW DFT in our DFT code, at the one k-point (¼, ¼, ¼) and at the film's own fixed lattice. r²SCAN found the structures, with the middle of a smooth cutoff at 330 eV in the searches and then at 540 eV. HSE06, DD-PBE0 and HISS are single points at those structures, at 510 eV. DD-PBE0 has 1/ε∞ = 0.243 of exact exchange, by the film's calculated ε∞, and HISS is a double range-separated hybrid. An even number of electrons was relaxed without spin, and then tested for a lower magnetic state in r²SCAN, but in the hybrids only at saddles with a narrow gap. \"HSE06, relaxed\" is no single point, but has each structure converged again in HSE06. At each charge DFT relaxed starting structures about the site, and for a full shell that stayed there a learned potential proposed more. The lowest form at the site was taken, which needn't be the lowest in the cell. Where hops were searched, it then settled, step by step, into any lower minimum that it reaches with its electrons kept, either over less than 0.2 eV or, if that minimum is no hop away, by a way no higher than its lowest hop. Values are for the settled form unless they say otherwise. H was searched throughout one sphere, of radius 3.5 Å about an O, so its forms lie at different places. At +1 it's a hydroxyl. At −1 it was searched as H⁻ on metal, and separately as a hydroxyl beside two electrons that metals trap within 4.2 Å of the H, and a level takes the lower of those in each method unless it says otherwise. That second search mostly began by drawing two metals together as the O between them made way. It had no learned potential, hops or settling, so how fast its form arises is unknown, and charge 0 wasn't started from it. A formation energy has the Fermi level at the conduction edge, counts O from ½O₂ and H from ½H₂ at rest, and has Kumagai and Oba's correction for a charge's images. A level (q/q′) is the Fermi level at which those charges tie. Levels are counted from the same method's conduction edge in the perfect cell, with its atoms at rest, so a negative one is in the gap and a positive one in the band. That edge is at Γ, from a 2×2×2 mesh. Electrons that spread over more than a quarter of the atoms are the band's, and give no value. Atoms' shares and charges, lengths and harmonic wavenumbers are r²SCAN's. A free energy adds the ideal gas and three modes for each atom that comes or goes, and no other change in the film's vibrations or edges. To see whether the glass itself had relaxed, each full shell's form was undone, with any missing O put back in the best of up to 25 holes. A form one hop away wasn't, and may include such a gain. It's the end of one of the lowest few hops, and others may end lower. In, Ga and Zn count as bonded to O within 2.65, 2.35 and 2.5 Å, and to H within 2.45, 2.2 and 2.25. A bond to O is broken or made if it passes that by 0.15 Å on both sides. Coordinates are in Å from the O, the vacant site, the H or the middle of two H.", "film's_making": "The film is modelled by 7 cubic, periodic and stoichiometric cells of 180 atoms, with no surface and no hydrogen of their own. A learned potential cooled each from a melt, at 30 K/ps from 1,900 to 700 K, at no pressure. Most compositions were cooled more slowly, but those like this one then tend to crystallise. 5 more of this film's cells were dropped for beginning to crystallise. r²SCAN relaxed the cells to zero pressure, though a cube keeps a shear stress of about 1 GPa, and aged them: it put a vacancy (neutral, and +2) or a proton at each O, or a hydride beside each metal atom, relaxed, undid that and relaxed again, and kept any form that was over 0.04 eV lower with no O–O or metal–metal bond. A wider search can still find lower ones. A sputtered or ALD film isn't made so, and its structure may differ.", "known_errors": "At 34 sites r²SCAN's search was repeated with twice the effort and another seed. Of their 60 forms, 49 kept their energy within 0.05 eV. Seven came out lower, by up to 0.4 eV (about 30% of r²SCAN's gap), and four higher, by up to 0.75. Forms in five compositions were relaxed again in cells eight times as large, in r²SCAN at the lower cutoff and with no new search. Some bare vacancies then gave their electrons to the band, and fell by 0.4 to 1.5 eV (30% of r²SCAN's gap or more), so the small cell can hold forms that a film wouldn't. They were all three neutral ones whose filled level lay within 0.3 eV of the conduction edge, three of 13 from there to 0.7, and seven of nine at +1 within 0.6, but none of 13 deeper forms. With electrons kept at the defect, 39 levels moved by 0.05 eV (root mean square; 4% of that gap), and 81 formation energies by 0.06, but 20 others, in which more than five atoms move over 0.5 Å, by 0.18 (15%). At the same structures, 16 r²SCAN levels differed in VASP by 0.04 eV, and 40 formation energies by 0.07 (root mean squares; 3 and 5% of the gap). From each method's conduction edge, 29 levels lay on average 0.57 eV higher in r²SCAN than in the RPA with G₀W₀'s edge, and 0.40 higher in HSE06 (19 and 14% of G₀W₀'s gap). DD-PBE0's and HISS's differed from the RPA's by 2 and 5% of it (root mean squares), though their gaps are 17% wider. Those tests were made before the hydroxyl was searched at −1. With about twice the starts its energy stayed within 0.05 eV at 17 of 24 sites, fell at six, by up to 0.3 eV (about 25% of r²SCAN's gap), and rose at one, by 0.4. A site then also starts from the whole cell's other minima, which lowered about one in eight, by a median of 0.3 eV and up to 1.2. Others may be missed by as much. In cells eight times as large, 20 forms with two electrons trapped beside one H were relaxed again too. Five of the nine whose filled level lay over r²SCAN's conduction edge or within 0.3 eV of it gave them to the band, but none of 11 deeper ones. With their electrons kept, their levels moved by 0.05 eV (root mean square; 3% of r²SCAN's gap). With the hydroxyl, 13 r²SCAN levels differed in VASP by 0.02 eV (2% of the gap), and 11 lay on average 0.57 eV over the RPA's, HSE06's 0.36 over, DD-PBE0's 0.04 under and HISS's 0.06 over (19, 12, 1 and 2% of G₀W₀'s gap). The correction for images puts its whole charge at the H, which by a model of two point charges lowers its level by about 0.02 eV.", "lab_check": "We found no measured thermodynamic level or formation energy of this defect in an amorphous film, so those and their trends with composition are unchecked. r²SCAN and HSE06 make H a shallow donor in crystalline ZnO, In₂O₃ and β-Ga₂O₃, as H or muonium is observed to be, while DD-PBE0 and HISS put its (+1/−1) level 0.3 eV under β-Ga₂O₃'s conduction edge. In dense amorphous InGaZnO₄ each method makes the lowest H⁺ stabler than the lowest H⁻ up to the conduction edge, in all eight cells, and in HSE06 no neutral atom was stable at any of 58 sites, as measured carriers and muons imply. A hydroxyl beside two trapped electrons, which was searched after that check, is stabler than the cell's lowest H⁺ at the edge in one of them in DD-PBE0 and HISS, and in none in r²SCAN or HSE06. With no bar set, H⁻'s filled level there (at the 50 or so sites where it stood out from the valence band) was on average 27% shallower in HSE06 than a measured state that grows with H but may be OH's, and 3 to 6% deeper in HISS and DD-PBE0. Five of hydrogen's harmonic wavenumbers in crystalline ZnO and In₂O₃ were 5.3% from measured ones in r²SCAN (root mean square, with the stretches' anharmonicity taken out), which just misses our bar of 5%. HSE06's gap of amorphous InGaZnO₄ is 21% under measured ones, and DD-PBE0's and HISS's are 8 to 9% over.", "cell": {"atoms": "In72 O108", "side_Å": 13.55, "film's_density_g/cm³": 6.77}, "site": "cell 2, site 110, an O that was chosen at random, apart from its cell's others", "cell's_gap_eV": {"r²SCAN": 1.09, "HSE06": 2.04, "DD-PBE0": 2.66, "HISS": 2.96, "HSE06, relaxed": 2.1}, "calculated_static_permittivity_in_the_correction": 15.9, "charges": [{"charge": "+1", "starting_structures": "56, of which 9 went to another place or bonding", "hydrogen_is": "a hydroxyl", "hydrogen": [{"nearest_O_Å": 0.972, "next_O_Å": 2.46, "between_those_O_Å": 2.88, "nearest_O's_metals": "In at 2.18 Å (5 O), In at 2.20 Å (6 O), In at 2.25 Å (5 O)", "Bader_charge_e": 0.59}], "from_the_chosen_site_Å": 2.77, "film's_change": {"furthest_move": "O by 0.63 Å", "move_over_0.5_Å": "3 O", "bonds_broken": "4 In–O", "bonds_made": "3 In–O"}, "atoms_within_3.5_Å_xyz": "H 0.00 0.00 0.00; O -0.53 -0.63 0.51; O -0.16 -0.74 -2.34; In -1.60 -1.68 -1.09; In 0.74 -1.06 2.22; O -1.24 2.25 0.66; In -2.37 0.56 1.06; O 1.97 1.27 -1.27; O 2.52 -0.67 1.08; O -2.65 0.40 -1.04; O 0.31 0.94 2.84; In 2.87 -0.60 -0.99; In -1.59 2.50 -1.34; In 1.14 0.77 -3.12; O 1.18 -2.99 1.27", "H's_wavenumbers_cm⁻¹": [3652, 956, 700], "formation_energy_eV": {"r²SCAN": -1.34, "HSE06": -1.24, "DD-PBE0": -0.97, "HISS": -0.88, "HSE06, relaxed": -1.22}, "of_which_the_images'_correction_in_r²SCAN_eV": 0.06, "a_lower_form_one_hop_away": {"hop": "the proton moves to another O", "barrier_in_r²SCAN_eV": 0.69, "formation_energy_eV": {"r²SCAN": -1.7, "HSE06": -1.64, "DD-PBE0": -1.36, "HISS": -1.34, "HSE06, relaxed": -1.61}, "notes": ["This site's list of hops leaves it out, as its search keeps only one for each place and each highest saddle.", "As an exception, this one was undone too, in r²SCAN at the lower cutoff, which showed no gain of the film's own of over 0.05 eV."]}, "to_add_for_a_free_energy_eV": {"for its H, against 0.05 bar of H₂": {"100 °C": 0.45}}}, {"charge": "0", "searched_without": "any start from the hydroxyl beside trapped electrons, which with one electron may be a form too, and the lowest", "starting_structures": "2, of which 2 gave electrons to the conduction band", "no_form": "r²SCAN found none here, and the hybrids weren't tried."}, {"charge": "−1", "searched_as": "H⁻ on metal", "starting_structures": "45, of which 19 gave electrons to the conduction band and 7 went to another place or bonding", "hydrogen_is": "H on metal", "hydrogen": [{"nearest_O_Å": 2.315, "its_metals": "In at 1.79 Å (5 O), In at 1.86 Å (4 O)", "Bader_charge_e": -0.44}], "from_the_chosen_site_Å": 4.12, "film's_change": {"furthest_move": "O by 1.48 Å", "move_over_0.5_Å": "5 O", "bonds_broken": "5 In–O", "bonds_made": "3 In–O"}, "atoms_within_3.5_Å_xyz": "H 0.00 0.00 0.00; In -1.02 1.22 -0.82; In 0.78 -0.45 1.63; O 0.17 -2.20 0.70; O 0.94 1.61 -1.79; O -2.18 -0.97 -1.20; O 2.66 0.16 0.70; In 2.32 0.09 -1.50; In -0.67 -2.55 -1.18; O -0.41 2.83 0.43; O -0.41 0.81 2.80; O 0.99 -1.53 -2.32; O -2.63 1.31 0.57; In -3.34 -0.69 0.53", "H's_wavenumbers_cm⁻¹": [1839, 797, 612], "highest_filled_Kohn–Sham_level_with_over_8%_on_H,_where_near_or_over_the_valence_edge_eV": {"HSE06": -1.72, "DD-PBE0": -2.33, "HISS": -2.56, "HSE06, relaxed": -1.74}, "formation_energy_eV": {"r²SCAN": 1.72, "HSE06": 1.53, "DD-PBE0": 1.26, "HISS": 1.11, "HSE06, relaxed": 1.49}, "of_which_the_images'_correction_in_r²SCAN_eV": 0.06, "to_add_for_a_free_energy_eV": {"for its H, against 0.05 bar of H₂": {"100 °C": 0.32}}}, {"charge": "−1", "searched_as": "a hydroxyl beside two trapped electrons", "starting_structures": "93, of which 67 gave electrons to the conduction band, 6 trapped their charge elsewhere in the film and 3 went to another place or bonding. The structure given was relaxed from a minimum of another search in this cell", "hydrogen_is": "a hydroxyl", "hydrogen": [{"nearest_O_Å": 0.994, "next_O_Å": 1.88, "between_those_O_Å": 2.82, "nearest_O's_metals": "In at 2.19 Å (5 O), In at 2.33 Å (5 O), In at 2.38 Å (5 O)", "Bader_charge_e": 0.6}], "trapped_electrons": {"of_the_highest_filled_level": "In with 4 O has 23% (and gains 0.70 e), In with 5 O has 13% (and gains 0.36 e)", "closest_of_those_metals": "In–In at 2.84 Å, against 3.21 in the perfect film"}, "from_the_chosen_site_Å": 3.25, "film's_change": {"furthest_move": "O by 3.09 Å", "move_over_0.5_Å": "5 O and 2 In", "bonds_broken": "9 In–O", "bonds_made": "7 In–O"}, "atoms_within_3.5_Å_xyz": "H 0.00 0.00 0.00; O -0.70 0.36 0.60; O 1.56 -0.92 -0.51; In 0.54 -2.18 0.85; In -0.02 2.44 0.54; O 1.38 2.21 -1.07; O -0.57 -0.20 -2.76; O -0.47 -2.68 -1.11; O 1.07 -1.09 2.53; In -0.43 0.25 2.91; In -2.11 -1.42 -1.75; In 1.06 -1.75 -2.42; In -3.01 0.95 0.62; O -2.91 0.42 -1.33; In 3.00 0.58 -1.25; O 0.37 2.13 2.56", "H's_wavenumbers_cm⁻¹": [3159, 1146, 774], "trapped_electrons'_Kohn–Sham_level_eV": {"r²SCAN": -0.01, "HSE06": -0.46, "DD-PBE0": -1.05, "HISS": -0.92, "HSE06, relaxed": -0.63}, "formation_energy_eV": {"r²SCAN": 1.57, "HSE06": 1.54, "DD-PBE0": 1.26, "HISS": 1.51, "HSE06, relaxed": 1.5}, "of_which_the_images'_correction_in_r²SCAN_eV": 0.02, "relaxed_at_+1,_in_r²SCAN_at_the_lower_cutoff": {"over_the_form_given_at_+1_eV": 0.69, "film's_furthest_atom_from_its_first_place_Å": 2.52}}], "level_(+1/−1)_from_the_conduction_edge_eV": {"r²SCAN": 1.46, "HSE06": 1.39, "DD-PBE0": 1.11, "HISS": 1.0, "HSE06, relaxed": 1.36}, "that_level_with_each_form_at_−1_eV": {"searched as H⁻ on metal": {"r²SCAN": 1.53, "HSE06": 1.39, "DD-PBE0": 1.11, "HISS": 1.0, "HSE06, relaxed": 1.36}, "searched as a hydroxyl beside two trapped electrons": {"r²SCAN": 1.46, "HSE06": 1.39, "DD-PBE0": 1.11, "HISS": 1.2, "HSE06, relaxed": 1.36}}, "that_level_with_the_lower_forms_one_hop_away_eV": {"r²SCAN": 1.64, "HSE06": 1.59, "DD-PBE0": 1.31, "HISS": 1.23, "HSE06, relaxed": 1.55}, "stable_charge_at_the_conduction_edge,_before_any_hop": {"r²SCAN": "+1", "HSE06": "+1", "DD-PBE0": "+1", "HISS": "+1", "HSE06, relaxed": "+1"}, "those_methods_agree_on_it": true, "notes": ["In the first form at −1, it settled outside the places or the bonding that were searched, and the values are for where it went.", "In the second form at −1, in r²SCAN, the highest filled level lies over the conduction edge or within 0.3 eV of it, so in a larger cell the band may take its electrons.", "In the second form at −1, a start whose charge was trapped further off, and so doesn't count as this defect's, lay 0.4 eV lower in the search.", "In the second form at −1, the film doesn't go back once the defect is undone, but in r²SCAN stays 0.68 eV over where it began."], "note_on_the_runs": "A run of rough relaxations has up to four, with the time of all and the steps of the longest.", "run_times": ["rough r²SCAN relaxations of a search, in our DFT code, 34 runs (180 to 181 atoms): 54 to 640 s each on 8 vCPUs (AMD EPYC).", "relaxations with a learned potential, and not DFT, 2 runs (181 atoms): 6 to 8 s each on one shared H100.", "r²SCAN relaxation and single point, in our DFT code, 8 runs (180 to 181 atoms): 180 to 377 s each on 8 vCPUs (AMD EPYC).", "single points in HSE06, DD-PBE0, HISS, with the search for lower states, in our DFT code, 3 runs (180 to 181 atoms): 42 to 51 s each on one H200.", "HSE06 relaxation and single point, in our DFT code, 3 runs (180 to 181 atoms): 20 to 26 s each on one H200.", "r²SCAN force constants by finite differences, in our DFT code, 3 runs (181 atoms): 286 to 703 s each on 8 vCPUs (AMD EPYC).", "the molecule H₂ in each method, in our DFT code (2 atoms): 69 s on one H200.", "rough r²SCAN relaxations of a search, in our DFT code, 28 runs (180 to 181 atoms): 127 to 2,475 s each on 4 vCPUs (AMD EPYC, Intel Xeon).", "single points in HSE06, DD-PBE0, HISS, with the search for lower states, in our DFT code, 2 runs (181 atoms): 40 to 60 s each on one H100.", "HSE06 relaxation and single point, in our DFT code, 2 runs (181 atoms): 23 to 29 s each on one H100.", "r²SCAN saddle search and single point, in our DFT code (181 atoms): 389 s on 8 vCPUs (AMD EPYC).", "single points in r²SCAN, HSE06, DD-PBE0, HISS, with the search for lower states, in our DFT code (180 atoms): 145 s on one H200.", "single points in HSE06, with the search for lower states, in our DFT code (180 atoms): 43 s on one H200."]}